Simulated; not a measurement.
{"formula": "CdSn2Br6", "space_group": "R-3m", "property": "refractive index and optical absorption", "method": {"name": "r²SCAN+rVV10 by independent particles, moved to HSE06's gap, without excitons, local fields, phonons or spin–orbit coupling", "program": "dft", "known_error": "In our tests on 54 crystals with direct gaps over 1.2 eV, it missed the refractive index measured below the gap by 3% on average, while Abbe numbers were about a quarter too high, and absorption near the edge was often only half the measured."}, "notes": ["Local fields would lower the index and the absorption most for light polarised perpendicular to its layers. In our tests on four layered semiconductors, that index less the one within the layers was 0.2 to 0.6 too high, so a large birefringence may be half the real one, and a small one many times too small or of the wrong sign.", "The onsets share the error of HSE06's gap. In our tests on 31 oxides and halides of Zn, Cd, Ga, In, Ge, Sn or Sb, HSE06's gap was nearly always narrower than the measured one, by 0.55 eV on average.", "If this is a halide perovskite, its gap with the coupling is far too narrow: in our tests by 0.5 eV with germanium, and in static cubic cells by 1.1 to 2.1 with tin and 1.5 with lead.", "The remaining notes are on the crystal's structure and ground state.", "The gap of a halide in r²SCAN+rVV10 is typically 25 to 35% too narrow, by our tests."], "caution": "Some of these results are doubtful; see the notes after them.", "values": {"refractive_index_at_long_wavelengths": 2.25, "electronic_permittivity": 5.05, "refractive_index_at_589_nm": 2.38, "refractive_index_at_589_nm_by_polarisation": {"across c": 2.39, "along c": 2.36}, "birefringence_at_long_wavelengths": 0.03, "birefringence_at_589_nm": 0.03, "abbe_number": 12, "onset_of_direct_absorption_at_1_per_μm_eV": 2.9, "onset_above_band_gap_eV": 0.12, "onset_of_direct_absorption_at_10_per_μm_eV": 3.57, "direct_absorption_at_589_nm_per_μm": 0, "efficiency_of_an_ideal_solar_cell_0.5_μm_thick_by_direct_absorption_percent": 5.3}, "structure": {"cell": {"a": 4.16, "c": 57.436}, "sites": [["Cd", "3a", 0, 0, 0], ["Sn", "6c", 0, 0, 0.443], ["Br", "6c", 0, 0, 0.0791], ["Br", "6c", 0, 0, 0.1931], ["Br", "6c", 0, 0, 0.3076]], "relaxed_in": "r²SCAN+rVV10", "starting_structure": "a calculated one, made by putting other elements into a structure from the Materials Project or the Crystallography Open Database and relaxing it with the learned potential PET-OMat"}, "ground_state": {"method": "r²SCAN+rVV10", "program": "dft", "energy_above_hull_meV_per_atom": 48, "magnetic_order": "none"}, "notes_on_the_results": {"notes": ["Every transition is moved up by 0.47 eV, which makes the least direct gap 2.80 eV, as in HSE06. That is also its band gap, to within 0.02 eV.", "The transition across r²SCAN+rVV10's least direct gap, at Γ, is allowed: its Kane energy 2|p|²/m is 1.30 eV, as a mean over polarisations (0.00 across c and 3.9 along c).", "Some polarisation reaches 1 per μm at 2.81 eV, and at 3.25 eV all of them do, a spread of 0.44 eV. By axis, it is first reached at 3.25 eV across c and 2.81 eV along c.", "Up to 10 eV, the mean ε₂, smoothed by 0.1 eV, has a peak of 9.5 at 5.5 eV.", "Sunlight (AM1.5G) offers 3.2 mA/cm² above the band gap of 2.78 eV, of which a film 500 nm thick on a mirror, with no reflection at its front, absorbs 2.3. With only the radiative loss of a perfect absorber with that gap, a film's efficiency would be 5.3%.", "Spin–orbit coupling, which is left out, narrows the least direct gap by 0.07 eV, and may move the onsets by as much. The Abbe number would be lower, with the edge so near to blue light.", "The remaining notes are on the crystal's structure and ground state.", "Another structure of this formula, one from Alexandria in space group C2/m, lies 37 meV per atom below the crystal."]}, "run_times": {"this_property": ["HSE06 single point with band energies (9 atoms, 49 k-points, bands at 4 k-points): 28 s on 16 vCPUs (Intel Xeon).", "r²SCAN+rVV10 single point with independent-particle optics (9 atoms, 64 k-points, 96 bands, k·p interpolation between the k-points): 36 s on 4 vCPUs (Intel Xeon).", "r²SCAN+rVV10 single point with independent-particle optics (9 atoms, 64 k-points, 1 k-point for the optics, 18 empty bands): 25 s on 4 vCPUs (Intel Xeon).", "Together these used 12 vCPU-minutes."]}}